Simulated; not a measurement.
{"formula": "TlCoNbS3", "space_group": "P2_1/m", "property": "Bader charges", "method": {"name": "r²SCAN, with Bader's analysis of the density", "program": "our DFT code", "known_error": "In our tests on over 100 crystals, our DFT code's and VASP's mean charges of an element differed by 0.01 e in the median, and by about 0.3 e at most, in perchlorates, where our DFT code's match a calculation with all the electrons."}, "notes": ["Sites are numbered by element in the order of the structure's list, and are given only where an element's atoms differ by 0.05 e or more.", "A Bader charge is not an oxidation state: in a salt it's usually smaller, and in an alloy it also counts how the atoms share the space.", "Our own script averages the atoms' charges, and gives any maximum of the density on a bond between two like atoms of a non-metal or metalloid to those atoms.", "The values leave out spin–orbit coupling.", "The remaining notes are on the crystal's structure and ground state.", "r²SCAN's large moments can open a gap in a chalcogenide or pnictide of Fe, Co or Ni that is really a metal, as FeSe is, though a real gap may also be over twice as wide.", "r²SCAN can choose the wrong magnetic order, or give one to a crystal that really has none.", "r²SCAN puts the magnetic metals Cr, Fe and Co too low in energy beside many of their compounds, so this crystal's energy above the hull may be too high."], "caution": "The crystal's structure or ground state is in some doubt; see the notes after the results.", "values": {"mean_charges_e": {"Tl": 0.65, "Co": 0.48, "Nb": 1.79, "S": -0.97}, "charges_of_unlike_sites_e": {"S1": -0.95, "S2": -1.05, "S3": -0.93}, "mean_basin_volumes_Å3": {"Tl": 28.9, "Co": 11.4, "Nb": 12.4, "S": 24.0}}, "structure": {"cell": {"a": 8.001, "b": 3.51, "c": 9.89, "beta": 116.21}, "sites": [["Tl", "2e", 0.2977, 0.25, 0.2915], ["Co", "2e", 0.0812, 0.25, 0.6067], ["Nb", "2e", 0.707, 0.25, 0.1758], ["S", "2e", 0.083, 0.25, 0.8339], ["S", "2e", 0.5504, 0.25, 0.8821], ["S", "2e", 0.7685, 0.25, 0.4374]], "relaxed_in": "r²SCAN", "starting_structure": "a calculated one from the Alexandria database"}, "ground_state": {"method": "r²SCAN", "program": "our DFT code", "energy_above_hull_meV_per_atom": 34, "magnetic_order": "antiferromagnetic", "kind_of_order_is_decided_in_this_method": false}, "notes_on_the_results": {"notes": ["The remaining notes are on the crystal's structure and ground state.", "The crystal's relaxation moved far from the starting structure.", "The magnetic order is undecided, since the lowest states are too close to rank with confidence."]}, "run_times": {"this_property": ["Our DFT code, r²SCAN single point with Bader charges (24 atoms, 192 k-points, spin-polarised): 2.5 min on 16 vCPUs (Intel Xeon)."]}}